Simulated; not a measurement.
{"formula": "Mn2RhGa", "space_group": "F-43m", "property": "optical response and colour of a metal", "method": {"name": "r²SCAN", "program": "dft", "known_error": "In our tests on 21 metals, its reflectance near 633 nm missed the measured one by 4 percentage points in the median, but by 19 to 28 in copper, TiN and AuAl₂, and in an earlier test by 38 in VN."}, "notes": ["The spectrum is that of independent particles, without local fields or spin–orbit coupling. The free electrons' damping isn't calculated, but taken as 0.1 eV. The transitions between bands are smeared by 0.1 eV, and their lifetimes, which would smooth peaks and dips, are left out.", "A reflectance is a flat surface's at normal incidence, and the colour is that of its mirror reflection in daylight. They and ε are means over polarisations. The film is free-standing and has that mean ε, and the sunlight is AM1.5G. The sphere is far smaller than the wavelength, and a value for a range is a mean over photon energy. The dip is the lowest clear local minimum from 390 to 750 nm, and its place is only rough.", "These are the figures of the magnetic order that is given, and can change much with that order. The plasma energy and colour can be far off if the moments are false.", "The lowest plasmon is taken as the first energy at which ε₁ rises through zero with an ε₂ under 2, or under 5 if that zero is sharp. The strongest peak of energy loss can lie far higher. Over 8 eV ε₁ often grazes zero, so the plasmon can be many eV wide, and another zero could have counted. Its energy hasn't been tested against measurement.", "The remaining notes are on the crystal's structure and ground state.", "r²SCAN can give a metal moments that are too large, or that the real one lacks, and can choose the wrong order.", "r²SCAN's large moments on Mn made several metals' volumes over 5% too large in our tests."], "structure": {"cell": {"a": 6.059}, "sites": [["Mn", "4a", 0, 0, 0], ["Mn", "4c", 0.25, 0.25, 0.25], ["Rh", "4b", 0.5, 0.5, 0.5], ["Ga", "4d", 0.75, 0.75, 0.75]], "relaxed_in": "r²SCAN", "starting_structure": "a calculated one from the Alexandria database"}, "values": {"unscreened_plasma_energy_of_free_electrons_eV": 5.05, "lowest_plasmon_eV": 14.93, "interband_onset_eV": null, "reflectance_percent": {"450 nm": 46, "550 nm": 42, "633 nm": 46, "650 nm": 47}, "permittivity_at_633_nm": {"ε1": 3.2, "ε2": 15}, "dip_in_reflectance": {"wavelength_nm": 550, "reflectance_percent": 42}, "interband_ε2": {"0.5 eV": 40, "0.75 eV": 21, "1 eV": 13, "1.25 eV": 15, "1.5 eV": 15, "2 eV": 15, "3 eV": 17, "5 eV": 6.4}, "colour_CIELAB": {"L*": 72, "a*": 1, "b*": -2, "C*": 2}, "sunlight_absorbed_by_an_opaque_piece_percent": 47, "daylight_through_a_10_nm_film_percent": 30, "absorption_of_a_small_sphere_in_water_um2_per_um3": {"400 to 700 nm": 13, "700 to 1350 nm": 7.9}, "mean_interband_ε2_from_800_to_2500_nm": 19}, "ground_state": {"method": "r²SCAN", "program": "dft", "energy_above_hull_meV_per_atom": 4, "magnetic_order": "ferrimagnetic"}, "notes_on_the_results": {"notes": ["The mean ε₁ first rises through zero at 1.24 eV, but with an ε₂ of 16 that is too damped to count as a plasmon. The lowest zero that is sharp, or has little loss, is the plasmon at 14.93 eV.", "Up to 8 eV, the mean ε₂ of the transitions between bands has a local peak of 19 at 3.1 eV. It is already over 1 at 0.3 eV, the lowest energy that is looked at, so no onset is given. A clear window, in which it stays under 1 just above the plasmon, is looked for only where the plasmon lies under 5 eV.", "The absorption of a small sphere of it in water has no strong, clear peak between 0.5 and 5 eV, but rises to 78 μm² per μm³ by 5 eV. The sphere's plasmon needs ε₁ near −3.5 and a small ε₂."]}, "run_times": {"this_property": ["r²SCAN single point with independent-particle optics (4 atoms, 16×16×16 k-mesh, 64 bands, k·p interpolation between the k-points, spin-polarised): 99 s on 4 vCPUs (AMD EPYC)."]}}